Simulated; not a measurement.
{"formula": "FeSb4", "space_group": "C222_1", "property": "orbital make-up of the electronic states", "method": {"name": "r²SCAN, with Löwdin's projections of the states", "program": "our DFT code", "known_error": "In our tests on 61 crystals, our DFT code and VASP agreed within 0.05 eV on a centre and 1 point on a share nine times in ten, but another choice of orbitals often changes a share by 10 to 60% of itself, and typically moves a centre by 0.1 eV, or by 0.3 for an early metal's d and 0.7 for a metal's p."}, "notes": ["Our DFT code projects the states on free atoms' orbitals, made orthogonal by Löwdin's method, and our own script averages over energy, so counts and shares are approximate.", "A shell's centre is the mean energy of the middle 80% of its filled states, over all its element's atoms, and its marks are the means around their 10% and 90% points. Its count includes its share of the bonds, so a formally empty shell has one too.", "Energies are from the valence-band top, and states are counted down to −12 eV, or −17 for Sb 5s and Sb 5p. A shell may have gaps between its marks, so its centre is a mean and needn't be a level. Weight in a distant band can pull a mark far out, and the centre too.", "The shares of the highest filled and the lowest empty state are means over any states that are degenerate with them. Those within 0.3 eV can differ, since a flatter band nearby can outweigh that state.", "The rest of the states lies in shells that aren't named, such as most elements' outer s, or in no orbital, as between the atoms. Most metals' empty p shells aren't projected on, so their neighbours' counts and shares take in part of that weight.", "These states are calculated without spin–orbit coupling, which would split Sb 5p.", "The remaining notes are on the crystal's structure and ground state.", "r²SCAN puts the magnetic metals Cr, Fe and Co too low in energy beside many of their compounds, so one that has been made can seem unstable, most of all where that element is among its competing phases."], "caution": "The crystal's structure or ground state is in some doubt; see the notes after the results.", "structure": {"cell": {"a": 6.025, "b": 12.193, "c": 6.576}, "sites": [["Fe", "4b", 0, 0.1854, 0.25], ["Sb", "8c", 0.185, 0.1955, 0.6098], ["Sb", "8c", 0.2313, 0.4714, 0.7095]], "relaxed_in": "r²SCAN", "starting_structure": "a guess, made by putting other elements into another crystal's structure, and relaxing or resizing it with learned potentials"}, "values": {"filled_shells": {"Fe 3d": {"electrons_per_atom": 7.2, "centre_eV": -1.16, "lower_mark_eV": -3.0, "upper_mark_eV": -0.3}, "Sb 5s": {"electrons_per_atom": 1.7, "centre_eV": -9.35, "lower_mark_eV": -11.8, "upper_mark_eV": -4.8}, "Sb 5p": {"electrons_per_atom": 3.3, "centre_eV": -3.22, "lower_mark_eV": -7.7, "upper_mark_eV": -0.9}}, "shares_within_0.3_eV_of_the_valence_band_top_percent": {"Fe 3d": 60, "Sb 5p": 33, "Sb 5s": 4, "the rest": 3}, "shares_within_0.3_eV_of_the_conduction_band_bottom_percent": {"Fe 3d": 50, "Sb 5p": 32, "Sb 5s": 15, "the rest": 3}, "shares_of_the_highest_filled_state_percent": {"Fe 3d": 60, "Sb 5p": 32, "Sb 5s": 5, "the rest": 3}, "shares_of_the_lowest_empty_state_percent": {"Fe 3d": 70, "Sb 5s": 15, "Sb 5p": 14, "the rest": 1}}, "ground_state": {"method": "r²SCAN", "program": "our DFT code", "energy_above_hull_meV_per_atom": 116, "magnetic_order": "none"}, "notes_on_the_results": {"notes": ["The remaining notes are on the crystal's structure and ground state.", "In r²SCAN, a gap as narrow as this crystal's is often half the real one, or less."]}, "run_times": {"this_property": ["Our DFT code, r²SCAN single point with density of states (10 atoms, 180 k-points, 900-point k-mesh for the density of states): 46 s on 16 vCPUs (AMD EPYC)."]}}